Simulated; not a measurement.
{"formula": "Li4Tb3TmSe8", "space_group": "R-3m", "property": "band gap", "method": {"name": "HSE06, without phonons or spin–orbit coupling", "program": "our DFT code", "known_error": "In our tests on six semiconductors with 4f electrons in the core, HSE06's gap was narrower than the measured one, mostly an edge of absorption, by 0.35 eV on average and by up to 0.6."}, "notes": ["Whether the gap is direct is left open, since the calculated cell is nearly 4 copies of a smaller one, whose bands it folds together.", "Real 4f levels can lie within the gap, and absorb light below it.", "The remaining notes are on the crystal's structure and ground state.", "Tb and Tm are calculated as trivalent, with their 4f electrons held in the core, so those moments and levels are left out. Their PAW files are pslibrary's, regenerated with an added f projector that was set by agreement with VASP.", "Tm's empty 4f level may really lie below the conduction band, and narrow the gap."], "structure": {"cell": {"a": 8.113, "c": 19.462}, "sites": [["Li", "3a", 0, 0, 0], ["Li", "9e", 0.5, 0, 0], ["Tb", "9d", 0.5, 0, 0.5], ["Tm", "3b", 0, 0, 0.5], ["Se", "6c", 0, 0, 0.251], ["Se", "18h", 0.1646, 0.8354, 0.5836]], "relaxed_in": "r²SCAN", "starting_structure": "a calculated one from the Alexandria database"}, "values": {"band_gap_eV": 2.32, "gap_type": null, "least_direct_gap_eV": null}, "ground_state": {"method": "r²SCAN", "program": "our DFT code", "energy_above_hull_meV_per_atom": 1, "band_gap_eV": 1.93, "magnetic_order_without_4f_moments": "none"}, "run_times": {"this_property": ["Our DFT code, HSE06 single point with band energies (16 atoms, 3×3×3 k-mesh, bands at 3 k-points): 2.8 min on 16 vCPUs (Intel Xeon)."]}}